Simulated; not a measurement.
{"formula": "Rh6SnSb", "space_group": "Fm-3m", "property": "optical response and colour of a metal", "method": {"name": "r²SCAN", "program": "dft", "known_error": "In our tests on 21 metals, its reflectance near 633 nm missed the measured one by 4 percentage points in the median, but by 19 to 28 in copper, TiN and AuAl₂, and in an earlier test by 38 in VN."}, "notes": ["The spectrum is that of independent particles, without local fields or spin–orbit coupling. The free electrons' damping isn't calculated, but taken as 0.1 eV. The transitions between bands are smeared by 0.1 eV, and their lifetimes, which would smooth peaks and dips, are left out.", "A reflectance is a flat surface's at normal incidence, and the colour is that of its mirror reflection in daylight. They and ε are means over polarisations. The film is free-standing and has that mean ε, and the sunlight is AM1.5G. The sphere is far smaller than the wavelength, and a value for a range is a mean over photon energy.", "The lowest plasmon is taken as the first energy at which ε₁ rises through zero with an ε₂ under 2, or under 5 if that zero is sharp. The strongest peak of energy loss can lie far higher. Over 8 eV ε₁ often grazes zero, so the plasmon can be many eV wide, and another zero could have counted. Its energy hasn't been tested against measurement."], "values": {"unscreened_plasma_energy_of_free_electrons_eV": 3.92, "lowest_plasmon_eV": 18.71, "interband_onset_eV": null, "reflectance_percent": {"450 nm": 66, "550 nm": 63, "633 nm": 62, "650 nm": 63}, "permittivity_at_633_nm": {"ε1": 0.01, "ε2": 35}, "interband_ε2": {"0.5 eV": 45, "0.75 eV": 30, "1 eV": 36, "1.25 eV": 41, "1.5 eV": 49, "2 eV": 34, "3 eV": 19, "5 eV": 7.4}, "colour_CIELAB": {"L*": 83, "a*": 0, "b*": -2, "C*": 2}, "sunlight_absorbed_by_an_opaque_piece_percent": 37, "daylight_through_a_10_nm_film_percent": 12, "absorption_of_a_small_sphere_in_water_um2_per_um3": {"400 to 700 nm": 9.3, "700 to 1350 nm": 2.9}, "mean_interband_ε2_from_800_to_2500_nm": 38}, "structure": {"cell": {"a": 7.85}, "sites": [["Rh", "24d", 0, 0.25, 0.25], ["Sn", "4a", 0, 0, 0], ["Sb", "4b", 0.5, 0.5, 0.5]], "relaxed_in": "r²SCAN", "starting_structure": "a calculated one, made by putting other elements into a structure from the Materials Project or the Crystallography Open Database and relaxing it with the learned potential PET-OMat"}, "ground_state": {"method": "r²SCAN", "program": "dft", "energy_above_hull_meV_per_atom": 33, "magnetic_order": "none"}, "notes_on_the_results": {"notes": ["The mean ε₁ first rises through zero at 0.71 eV, but with an ε₂ of 35 that is too damped to count as a plasmon. The lowest zero that is sharp, or has little loss, is the plasmon at 18.71 eV.", "Up to 8 eV, the mean ε₂ of the transitions between bands has a local peak of 50 at 1.4 eV. It is already over 1 at 0.3 eV, the lowest energy that is looked at, so no onset is given. A clear window, in which it stays under 1 just above the plasmon, is looked for only where the plasmon lies under 5 eV.", "The absorption of a small sphere of it in water has no strong, clear peak between 0.5 and 5 eV, but rises to 71 μm² per μm³ by 5 eV. The sphere's plasmon needs ε₁ near −3.5 and a small ε₂."]}, "run_times": {"this_property": ["r²SCAN single point with independent-particle optics (8 atoms, 8×8×8 k-mesh, 135 bands, k·p interpolation between the k-points): 43 s on 4 vCPUs (AMD EPYC)."]}}